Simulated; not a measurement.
{"formula": "FeN", "space_group": "Pmmn", "property": "magnetocrystalline anisotropy and orbital moments", "method": {"name": "r²SCAN with spin–orbit coupling, in the projected form, by second variation, without the spins' canting", "program": "dft", "known_error": "On insulators with first-row d³ or high-spin d⁵ ions in our tests, it missed the measured anisotropy by up to 0.35 meV per magnetic atom. On eight of those in the DFT code, second variation missed by up to 0.13 meV, which was half of that crystal's measured value, and gave the wrong sign for one with a tiny anisotropy. r²SCAN has no unique form for spins that can tilt. On 60 random magnets with small cells, in the DFT code but with older PAW data and coarser k-meshes, the spin–orbit part in its multicollinear form, which we trust less, differed from the projected form's by a median of 21%, and had the other sign for 6."}, "notes": ["These values belong to the calculated collinear order, which may well not be the real one, and another order would have others.", "The anisotropy is for 0 K, and includes the dipolar energy. We haven't tested the orbital moments against measurements.", "The remaining notes are on the crystal's structure and ground state.", "r²SCAN can choose the wrong magnetic order, or give one to a crystal that really has none."], "caution": "The crystal's structure or ground state is in some doubt; see the notes after the results.", "values": {"anisotropy_constant_MJ_per_m3": 0.28, "anisotropy_energy_meV_per_magnetic_atom": 0.041, "easy_axis": "[1 0.05 0]", "hard_axis": "[−0.42 1 0]", "direction_is_clear_of_the_known_error": false, "orbital_moments_μB": {"spins along [1 0.05 0]": {"Fe1": 0.024, "Fe2": 0.023}, "spins along c": {"Fe1": 0.023, "Fe2": 0.02}}}, "structure": {"origin_choice": 2, "cell": {"a": 3.207, "b": 9.729, "c": 4.514}, "sites": [["Fe", "2a", 0.25, 0.25, 0.086], ["Fe", "4e", 0.25, 0.5999, 0.4229], ["N", "2b", 0.25, 0.75, 0.1518], ["N", "4e", 0.25, 0.0939, 0.3389]], "relaxed_in": "r²SCAN", "starting_structure": "a calculated one from the Alexandria database"}, "ground_state": {"method": "r²SCAN", "program": "dft", "energy_above_hull_meV_per_atom": 96, "magnetic_order": "antiferromagnetic"}, "notes_on_the_results": {"notes": ["In the calculated order, spins are opposed in half of the Fe2–Fe2 pairs at 2.61 Å and in all at 2.92 Å. An element's sites are numbered as they come in the structure. The real crystal's pattern can be another.", "Spin–orbit coupling is added to the collinear state by second variation. In r²SCAN the spin moments within atomic spheres are Fe1 ±3.14, Fe2 ±3.07, N2 ±0.05 μB. Without spin–orbit coupling, and on a rough k-mesh, the gap is about 0.5 eV.", "The easiest direction comes out as [1 0.05 0]. Spins along c cost 0.041 meV per magnetic atom more, and along [−0.42 1 0], the hardest, 0.071. The barrier between the first two is K = 0.280 MJ/m³, to within about 0.002 from the k-points and their smearing. K is less than semilocal functionals usually miss by in an insulator, so which direction is easier isn't settled. The order has less symmetry than the crystal, and these directions are for one of its domains.", "In meV per magnetic atom, the energy along c less that along [1 0.05 0] is made of +0.078 from spin–orbit coupling in second variation and −0.037 from the dipolar fields between the atoms (without a sample's shape). Half the change in each element's spin–orbit energy is Fe +0.078, N −0.001. That splits what two elements cause together equally between them, and would add up to the first part if second order were exact.", "Orbital moments are means over a site's atoms, projected on orthogonalised (Löwdin) atomic orbitals, in second variation, and positive where parallel to the atom's spin.", "The dipolar part is summed over the spin density of the run without spin–orbit coupling. It leaves out each atom's field on itself, taking an atom to be all the points that lie nearest to it. With touching spheres as the atoms, it would be −0.038 meV per magnetic atom, in place of −0.037.", "In its projected form, r²SCAN sees the spin density only along the direction that is being tested, so a tilt of the spins away from that direction has no exchange field. Symmetry lets the spins cant when they lie along some of these directions. The projected form leaves out the energy of that canting, which can exceed the whole anisotropy, and reverse its sign. Second variation in the multicollinear form, which includes canting but can also give an ion a false anisotropy, above all one of spin ½, would make the whole energy along c less that along [1 0.05 0] +0.100 meV per magnetic atom, in place of +0.041.", "The finest k-mesh has 504 points, with a smearing of 0.05 eV. The directions are compared by their free energies at that smearing. The PAW data and the cutoff, of 561 eV, are the defaults of the DFT code.", "The remaining notes are on the crystal's structure and ground state.", "The crystal lies 96 meV per atom above another structure of this formula, a measured one (COD 1535284) in space group F-43m.", "In its magnetic order, a distortion strains the crystal by up to 0.5% and shifts atoms by up to 0.04 Å, which is averaged out in the structure that is given.", "Without a U, the gap in r²SCAN of a compound with moments on an open d shell can be several times too narrow."]}, "run_times": {"this_property": ["r²SCAN single point (24 atoms, 63 k-points, spin-polarised): 14 s on 8 vCPUs (Intel Xeon).", "NumPy and SciPy, dipolar sum over the spin density: 7 s on 8 vCPUs (Intel Xeon).", "r²SCAN single point with force-theorem magnetic anisotropy, continued from the converged state, 2 runs (24 atoms, 63 k-points, 504-point k-mesh for the non-self-consistent bands, spin-polarised): 5.2 to 6.1 min each on 8 vCPUs (Intel Xeon).", "Together these used 94 vCPU-minutes."]}}